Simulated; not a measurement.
{"formula": "MnGa4", "space_group": "Im-3m", "property": "surface energy and work function", "of": {"face": "(1 0 0)", "termination": "half a plane of Ga, with Mn at 1.39 Å beneath it as cut"}, "method": {"name": "r²SCAN on a slab", "program": "dft"}, "notes": ["The cut leaves half of one plane on each side, and a face that ends in a whole plane can have very different values.", "The cut breaks 25.8 Ga–Ga (2.78 Å) and 12.9 Mn–Ga (2.41 Å) bonds per nm², for the two new faces together.", "The slab is bare and stoichiometric. A learned potential (PET-OMat) chose its cut and starting positions, from which r²SCAN relaxed it.", "The remaining notes are on the crystal's structure and ground state.", "r²SCAN can give a metal moments that are too large, or that the real one lacks, and can choose the wrong order."], "caution": "Some of these results are doubtful; see the notes after them.", "structure": {"cell": {"a": 5.568}, "sites": [["Mn", "2a", 0, 0, 0], ["Ga", "8c", 0.25, 0.25, 0.25]], "relaxed_in": "r²SCAN", "starting_structure": "a calculated one from the Materials Project", "slab": {"atoms": 20, "thickness_A": 11.1, "surface_cell": {"a": 5.57, "b": 5.57, "gamma": 90.0}}}, "values": {"surface_energy_J_per_m2": null, "work_function_eV": null}, "ground_state": {"method": "r²SCAN", "program": "dft", "energy_above_hull_meV_per_atom": 0, "magnetic_order": "antiferromagnetic"}, "notes_on_the_results": {"notes": ["The slab, or the cell that it's set against, may not have kept the crystal's state of spins and orbitals. So its figures are unreliable, and none is given as a value."], "on_the_method": {"known_error": "None applies, since it gives no value."}}, "run_times": {"this_property": ["The learned potential PET-OMat, screening and relaxations of candidate slabs, 3 runs (at most 96 atoms): from 30 s (1 face) to 2.3 min (7 faces) on 16 vCPUs, summing to 3.6 min.", "r²SCAN relaxation in a fixed cell, 4 runs (spin-polarised, cell with vacuum): from 99 s (20 atoms, 49 k-points, 5 steps) to 27 min (50 atoms, 20 k-points, 6 steps) on 16 vCPUs (AMD EPYC), summing to 37 min.", "r²SCAN relaxation in a fixed cell (20 atoms, 49 k-points, spin-polarised, cell with vacuum, 4 steps): 4.8 min on 32 vCPUs (AMD EPYC).", "r²SCAN single point, 8 runs (spin-polarised): from 28 s (10 atoms, 1,200 k-points) to 34 min (50 atoms, 42 k-points, cell with vacuum) on 16 vCPUs, summing to 51 min.", "r²SCAN relaxation in a fixed cell, with its SCF unconverged (20 atoms, 49 k-points, spin-polarised, cell with vacuum): 4.4 min on 16 vCPUs (AMD EPYC).", "r²SCAN single point with band energies (20 atoms, 100 k-points, bands at 28 k-points, spin-polarised, cell with vacuum): 3.9 min on 16 vCPUs (AMD EPYC).", "Together these used 29 vCPU-hours.", "These runs were for 5 cuts of its faces together."]}}